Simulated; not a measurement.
{"subject": "Diffusion of Si along the coincidence interface of Ir(111) with Al-terminated α-Al2O3(0001)", "series": ["Solutes and the host's own atoms diffusing along the coincidence interface of Ir(111) with Al-terminated α-Al2O3(0001), in which the moving element changes", "Diffusion of Si along interfaces of Ir (fcc), in which the liner or cap changes"], "method": "Plane-wave PAW r²SCAN, at a cutoff of 570 eV, with no spin–orbit coupling, zero-point energy, tunnelling or entropy. The periodic cell has 152 sites and one defect, 9.4 Å from its images. Its size is fixed, as are the atoms at its second interface, 13.1 Å away through the Ir and 9.5 Å on the other side. The perfect crystal's cell has 108 sites, and meshes that are about as dense. A learned potential proposed the defect's forms and the hops between them, some of several atoms at once, from 4.5 Å into the Ir, where heights are negative, to 1.0 Å beyond the interface. The guest wasn't tried on the sites of the Al2O3 or inside that, where it may lie lower. An optimiser of ours then relaxed on r²SCAN's forces the forms that might be lowest, and the forms and saddles of the lowest routes, aiming at 0.03 eV/Å, on 6 k-points and with a Gaussian smearing of 0.25 eV. Those runs had no spin. Hops in which atoms pass from site to site in a ring round the cell were left out. Each relaxed hop was traced from end to end, in steps that move no atom by more than about 1 Å, so a short one may have no points but its ends and its top. No frequencies were calculated. Each energy is a single point on 36 k-points, with a search for lower electronic states, extrapolated from a smearing of 0.15 eV. There the program solves a few k-points and interpolates to the rest, and the search's trials take a coarser mesh. The other methods are such single points on r²SCAN's deciding structures, on 36 k-points, scaled to their own volume of Ir: PBEsol (510 eV, lengths × 0.9959) and RPBE (510 eV, lengths × 1.011). Lengths, charges and moments are r²SCAN's. A route is a chain of hops that carries Si on without end, at least partly along the named direction, and its migration barrier is its highest point over that defect's lowest form. A guest and its vacancy or extra atom travel together, within about half the cell's width, so routes on which they part are left out. Each activation energy counts from the lowest state in its own cell, so where the interface binds the mover it can have a higher one than the crystal and still carry more. An activation energy adds the cost of forming that defect from the lowest state of Si in the same cell, with the host's atoms taken from or given to the perfect crystal.", "known_errors": "In random cases without a gap, a second search, twice as hard and on another potential, changed the easiest direction's value by 0.03 eV on average (2% of the mean value), and by over 0.1 eV in 4 of 32, and the other direction's by 0.02 eV on average (1% of the mean value), and by over 0.1 eV in 3 of 32. In tests, mostly of metals' grain boundaries, a new search in a cell of about twice the area changed the easiest direction's value by 0.15 eV on average (8% of the mean value), and by over 0.1 eV in 7 of 12, and the other direction's by 0.13 eV on average (6% of the mean value), and by over 0.1 eV in 3 of 11. One ordered boundary or interface at 0 K isn't a real one, which is more disordered and has many routes.", "lab_check": "This sort missed its lab check, of activation energies along wires' interfaces. Differences between liners or caps were off by 0.39 eV, or 128% of their measured size. Real liners and caps are often amorphous, and ours are crystals.", "clean_interface": {"method": "r²SCAN", "surface_cells_of_wire_and_partner": [3, 1], "angle_between_their_shortest_lattice_vectors_deg": 30.0, "wire_strain_percent": 0, "partner_principal_strains_percent": [-1.1, -1.1], "wire_thickness_A": 13.1, "partner_thickness_A": 9.6, "wire_atoms_in_a_full_layer": 12, "wire_atoms_added_at_the_interface": 0, "wires_outer_layers": [{"atoms": 12, "spacing_from_the_partners_first_layer_A": 2.04}], "pairs_across_the_interface": {"Ir-Al": {"shortest_A": 2.61, "within_3.14_A": {"pairs_per_nm2": 15.6, "mean_A": 2.61}}, "Ir-O": {"shortest_A": 2.55}}, "work_of_separation_J_m2": 1.23, "work_of_parting_one_layer_within_the_wire_J_m2": 4.98, "found_by": "learned potentials' searches over translations and the number of the wire's atoms, with the lowest forms relaxed in r²SCAN. The orientation and termination were chosen, and the interface was kept sharp.", "works_between_the_materials": "They're of this form in a slab with the oxide's far face bare, since a second interface raises them."}, "doubts": ["Some of these results are doubtful; see the notes after them."], "in_the_perfect_crystal": [{"defect": "Si on a site", "searched": {"PET-MAD": {"starts": 5, "forms": 1}, "r²SCAN": {"forms": 1}}, "forms": [{"form": "A", "Si": {"neighbours_A": {"Ir": [2.7, 2.7, 2.7, 2.7, 2.7, 2.7, 2.7, 2.7, 2.7, 2.7, 2.7, 2.7]}, "next_atom_beyond_those_A": 3.84, "Voronoi_volume_A3": 13.9, "from_the_nearest_Ir_site_A": 0.0, "Bader_charge_e": 1.0}, "over_the_lowest_form_eV": {"r²SCAN": 0.0}}], "lowest_form_over_the_lowest_state_of_Si_here_eV": {"r²SCAN": 0.0, "PBEsol": 0.0, "RPBE": 0.0}}, {"defect": "Si in place of Ir, with one Ir vacancy", "searched": {"PET-MAD": {"starts": 20, "forms": 4, "paths": 8}, "r²SCAN": {"forms": 3, "paths": 2}}, "forms": [{"form": "A", "Si": {"neighbours_A": {"Ir": [2.57, 2.57, 2.57, 2.58, 2.7, 2.7, 2.81, 2.81, 2.81, 2.81, 2.9]}, "next_atom_beyond_those_A": 3.66, "Voronoi_volume_A3": 15.2, "from_the_nearest_Ir_site_A": 0.22, "Bader_charge_e": 1.0}, "emptiest_Ir_site_before_it_was_emptied": {"neighbours_A": {"Ir": [2.72, 2.72, 2.72, 2.72, 2.72, 2.72, 2.72, 2.72, 2.72, 2.72, 2.72, 2.72]}, "next_atom_beyond_those_A": 3.84, "Voronoi_volume_A3": 14.2}, "nearest_atom_to_that_site_now_A": 2.5, "Si_to_that_A": 2.5, "over_the_lowest_form_eV": {"r²SCAN": 0.0}}, {"form": "B", "Si": {"neighbours_A": {"Ir": [2.63, 2.63, 2.64, 2.64, 2.64, 2.7, 2.7, 2.76, 2.76, 2.76, 2.76, 2.85]}, "next_atom_beyond_those_A": 3.75, "Voronoi_volume_A3": 14.0, "from_the_nearest_Ir_site_A": 0.13, "Bader_charge_e": 1.02}, "emptiest_Ir_site_before_it_was_emptied": {"neighbours_A": {"Ir": [2.72, 2.72, 2.72, 2.72, 2.72, 2.72, 2.72, 2.72, 2.72, 2.72, 2.72, 2.72]}, "next_atom_beyond_those_A": 3.84, "Voronoi_volume_A3": 14.2}, "nearest_atom_to_that_site_now_A": 2.67, "Si_to_that_A": 5.31, "over_the_lowest_form_eV": {"r²SCAN": 0.09}}], "lowest_form_over_the_lowest_state_of_Si_here_eV": {"r²SCAN": 1.51, "PBEsol": 1.73, "RPBE": 1.41}, "main_hops": [{"hop": 1, "between_forms": ["A", "A"], "atoms_that_move_A": [["Si", 2.29]], "Si_at_the_top": {"neighbours_A": {"Ir": [2.34, 2.35, 2.35, 2.35]}, "next_atom_beyond_those_A": 3.0, "Voronoi_volume_A3": 17.0, "Bader_charge_e": 1.72}, "top_over_its_two_ends_eV": {"r²SCAN": [0.1, 0.1]}, "top_over_the_lowest_form_eV": {"r²SCAN": 0.1}}, {"hop": 2, "between_forms": ["A", "A"], "atoms_that_move_A": [["Ir", 2.63]], "Ir_at_the_top": {"neighbours_A": {"Si": [2.27], "Ir": [2.48, 2.53, 2.69, 2.69, 2.79]}, "next_atom_beyond_those_A": 3.23, "Voronoi_volume_A3": 17.8, "Bader_charge_e": -0.45}, "top_over_its_two_ends_eV": {"r²SCAN": [1.7, 1.7]}, "top_over_the_lowest_form_eV": {"r²SCAN": 1.7}}], "lowest_route_in_any_direction": {"hops_in_a_repeat": 4, "repeat_A": 2.72, "highest_hop": 2, "migration_barrier_eV": {"r²SCAN": 1.7, "PBEsol": 1.88, "RPBE": 1.57}}}, {"defect": "Si as an interstitial, or on a site beside an interstitial Ir atom", "not_calculated": "The learned potential put this defect's forms, and any routes that it found, over 1 eV above another's."}], "at_the_interface": [{"defect": "Si on a site", "searched": {"PET-MAD": {"starts": 20, "forms": 4}, "r²SCAN": {"forms": 4}}, "forms": [{"form": "A", "Si": {"height_A": -3.18, "neighbours_A": {"Ir": [2.6, 2.61, 2.61, 2.69, 2.69, 2.69, 2.69, 2.69, 2.7, 2.71, 2.71, 2.71]}, "next_atom_beyond_those_A": 3.82, "Voronoi_volume_A3": 13.5, "from_the_nearest_Ir_site_A": 0.05, "Bader_charge_e": 1.14}, "over_the_lowest_form_eV": {"r²SCAN": 0.0}}, {"form": "B", "Si": {"height_A": -3.17, "neighbours_A": {"Ir": [2.6, 2.6, 2.61, 2.69, 2.69, 2.69, 2.69, 2.7, 2.7, 2.72, 2.72, 2.72]}, "next_atom_beyond_those_A": 3.82, "Voronoi_volume_A3": 13.5, "from_the_nearest_Ir_site_A": 0.06, "Bader_charge_e": 1.14}, "over_the_lowest_form_eV": {"r²SCAN": 0.08}}]}, {"defect": "Si in place of Ir, with one Ir vacancy", "searched": {"PET-MAD": {"starts": 82, "forms": 56, "paths": 203}, "r²SCAN": {"forms": 20, "paths": 8, "further_tops_looked_at": 5}}, "forms": [{"form": "A", "Si": {"height_A": -3.22, "neighbours_A": {"Ir": [2.48, 2.57, 2.58, 2.63, 2.63, 2.68, 2.7, 2.76, 2.79, 2.79, 2.86]}, "next_atom_beyond_those_A": 3.64, "Voronoi_volume_A3": 14.6, "from_the_nearest_Ir_site_A": 0.16, "Bader_charge_e": 1.16}, "emptiest_Ir_site_before_it_was_emptied": {"height_A": -3.23, "neighbours_A": {"Ir": [2.69, 2.69, 2.69, 2.7, 2.7, 2.7, 2.72, 2.72, 2.72, 2.72, 2.72, 2.72]}, "next_atom_beyond_those_A": 3.82, "Voronoi_volume_A3": 14.0}, "nearest_atom_to_that_site_now_A": 2.56, "Si_to_that_A": 2.56, "over_the_lowest_form_eV": {"r²SCAN": 0.0}}, {"form": "B", "Si": {"height_A": -3.22, "neighbours_A": {"Ir": [2.49, 2.57, 2.59, 2.63, 2.64, 2.68, 2.69, 2.75, 2.78, 2.79, 2.85]}, "next_atom_beyond_those_A": 3.64, "Voronoi_volume_A3": 14.5, "from_the_nearest_Ir_site_A": 0.15, "Bader_charge_e": 1.16}, "emptiest_Ir_site_before_it_was_emptied": {"height_A": -3.23, "neighbours_A": {"Ir": [2.69, 2.69, 2.69, 2.7, 2.7, 2.7, 2.72, 2.72, 2.72, 2.72, 2.72, 2.72]}, "next_atom_beyond_those_A": 3.82, "Voronoi_volume_A3": 14.0}, "nearest_atom_to_that_site_now_A": 2.55, "Si_to_that_A": 2.57, "over_the_lowest_form_eV": {"r²SCAN": 0.01}}, {"form": "C", "Si": {"height_A": -1.24, "neighbours_A": {"Ir": [2.48, 2.53, 2.53, 2.54, 2.68, 2.68, 2.75, 2.93], "Al": [2.78], "O": [2.84]}, "next_atom_beyond_those_A": 3.59, "Voronoi_volume_A3": 15.4, "from_the_nearest_Ir_site_A": 0.24, "Bader_charge_e": 0.85}, "emptiest_Ir_site_before_it_was_emptied": {"height_A": -1.02, "neighbours_A": {"O": [2.55], "Al": [2.61], "Ir": [2.66, 2.66, 2.67, 2.67, 2.7, 2.7, 2.72, 2.83, 2.83]}, "next_atom_beyond_those_A": 3.66, "Voronoi_volume_A3": 14.5}, "nearest_atom_to_that_site_now_A": 2.45, "Si_to_that_A": 2.6, "over_the_lowest_form_eV": {"r²SCAN": 0.04}}, {"form": "D", "Si": {"height_A": -1.24, "neighbours_A": {"Ir": [2.47, 2.52, 2.54, 2.54, 2.69, 2.69, 2.74, 2.93], "Al": [2.78], "O": [2.83]}, "next_atom_beyond_those_A": 3.59, "Voronoi_volume_A3": 15.4, "from_the_nearest_Ir_site_A": 0.24, "Bader_charge_e": 0.86}, "emptiest_Ir_site_before_it_was_emptied": {"height_A": -1.02, "neighbours_A": {"O": [2.55], "Al": [2.61], "Ir": [2.66, 2.66, 2.67, 2.67, 2.7, 2.7, 2.72, 2.83, 2.83]}, "next_atom_beyond_those_A": 3.66, "Voronoi_volume_A3": 14.5}, "nearest_atom_to_that_site_now_A": 2.45, "Si_to_that_A": 2.59, "over_the_lowest_form_eV": {"r²SCAN": 0.06}}, {"form": "E", "Si": {"height_A": -1.21, "neighbours_A": {"Ir": [2.43, 2.47, 2.5, 2.51, 2.7, 2.78, 3.01, 3.09], "O": [2.8], "Al": [2.9]}, "next_atom_beyond_those_A": 3.42, "Voronoi_volume_A3": 15.8, "from_the_nearest_Ir_site_A": 0.33, "Bader_charge_e": 1.0}, "emptiest_Ir_site_before_it_was_emptied": {"height_A": -1.02, "neighbours_A": {"O": [2.55], "Al": [2.61], "Ir": [2.66, 2.66, 2.67, 2.67, 2.7, 2.7, 2.72, 2.83, 2.83]}, "next_atom_beyond_those_A": 3.66, "Voronoi_volume_A3": 14.5}, "nearest_atom_to_that_site_now_A": 2.42, "Si_to_that_A": 2.42, "over_the_lowest_form_eV": {"r²SCAN": 0.07}}, {"form": "F", "Si": {"height_A": -1.23, "neighbours_A": {"Ir": [2.51, 2.51, 2.52, 2.55, 2.65, 2.66, 2.69, 2.76], "Al": [2.71], "O": [2.8]}, "next_atom_beyond_those_A": 3.67, "Voronoi_volume_A3": 14.4, "from_the_nearest_Ir_site_A": 0.22, "Bader_charge_e": 0.87}, "emptiest_Ir_site_before_it_was_emptied": {"height_A": -1.02, "neighbours_A": {"O": [2.55], "Al": [2.61], "Ir": [2.66, 2.66, 2.67, 2.67, 2.7, 2.7, 2.72, 2.83, 2.83]}, "next_atom_beyond_those_A": 3.66, "Voronoi_volume_A3": 14.5}, "nearest_atom_to_that_site_now_A": 2.49, "Si_to_that_A": 2.81, "over_the_lowest_form_eV": {"r²SCAN": 0.24}}, {"form": "G", "Si": {"height_A": -1.23, "neighbours_A": {"Ir": [2.52, 2.52, 2.52, 2.54, 2.66, 2.66, 2.7, 2.75], "Al": [2.72], "O": [2.81]}, "next_atom_beyond_those_A": 3.68, "Voronoi_volume_A3": 14.5, "from_the_nearest_Ir_site_A": 0.22, "Bader_charge_e": 0.86}, "emptiest_Ir_site_before_it_was_emptied": {"height_A": -1.02, "neighbours_A": {"O": [2.55], "Al": [2.61], "Ir": [2.66, 2.66, 2.67, 2.67, 2.7, 2.7, 2.72, 2.83, 2.83]}, "next_atom_beyond_those_A": 3.66, "Voronoi_volume_A3": 14.5}, "nearest_atom_to_that_site_now_A": 2.5, "Si_to_that_A": 2.81, "over_the_lowest_form_eV": {"r²SCAN": 0.25}}], "main_hops": [{"hop": 1, "between_forms": ["F", "G"], "atoms_that_move_A": [["Si", 2.77]], "Si_at_the_top": {"height_A": -1.36, "neighbours_A": {"Ir": [2.25, 2.26, 2.39, 2.63, 2.65], "Al": [2.6]}, "next_atom_beyond_those_A": 3.26, "Voronoi_volume_A3": 16.8, "Bader_charge_e": 1.43}, "top_over_its_two_ends_eV": {"r²SCAN": [0.73, 0.72]}, "top_over_the_lowest_form_eV": {"r²SCAN": 0.97}}, {"hop": 2, "between_forms": ["E", "D"], "atoms_that_move_A": [["Ir", 2.5]], "Ir_at_the_top": {"height_A": -0.79, "neighbours_A": {"Si": [2.27], "Ir": [2.47, 2.82], "O": [2.7, 2.72], "Al": [2.9]}, "next_atom_beyond_those_A": 3.05, "Voronoi_volume_A3": 18.1, "Bader_charge_e": -0.43}, "top_over_its_two_ends_eV": {"r²SCAN": [1.49, 1.5]}, "top_over_the_lowest_form_eV": {"r²SCAN": 1.56}}], "lowest_route_along_[-101]": {"hops_in_a_repeat": 9, "repeat_A": {"[-101]": 4.08, "[1-21]": 2.36}, "highest_hop": 2, "migration_barrier_eV": {"r²SCAN": 1.56, "PBEsol": 1.41, "RPBE": 1.39}}, "lowest_route_along_[1-21]": {"hops_in_a_repeat": 9, "repeat_A": {"[-101]": 4.08, "[1-21]": 2.36}, "highest_hop": 2, "migration_barrier_eV": {"r²SCAN": 1.56, "PBEsol": 1.41, "RPBE": 1.39}}}, {"defect": "Si as an interstitial, or on a site beside an interstitial Ir atom", "searched": {"PET-MAD": {"starts": 108, "forms": 18, "paths": 33}, "r²SCAN": {"forms": 2, "paths": 2, "further_tops_looked_at": 4}}, "forms": [{"form": "A", "Si": {"height_A": 0.63, "neighbours_A": {"O": [1.76, 1.76, 1.76]}, "next_atom_beyond_those_A": 2.4, "Voronoi_volume_A3": 9.3, "from_the_nearest_Ir_site_A": 2.25, "Bader_charge_e": 2.55}, "over_the_lowest_form_eV": {"r²SCAN": 0.0}}, {"form": "B", "Si": {"height_A": 0.62, "neighbours_A": {"O": [1.68, 1.76, 1.84]}, "next_atom_beyond_those_A": 2.26, "Voronoi_volume_A3": 8.9, "from_the_nearest_Ir_site_A": 2.02, "Bader_charge_e": 2.77}, "over_the_lowest_form_eV": {"r²SCAN": 1.67}}], "lowest_form_over_the_lowest_state_of_Si_here_eV": {"r²SCAN": 0.0, "PBEsol": 0.0, "RPBE": 0.0}, "main_hops": [{"hop": 1, "between_forms": ["B", "B"], "atoms_that_move_A": [["Si", 3.57], ["O", 0.84], ["O", 0.83]], "Si_at_the_top": {"height_A": 0.78, "neighbours_A": {"O": [1.6, 1.73]}, "next_atom_beyond_those_A": 2.27, "Voronoi_volume_A3": 9.4, "Bader_charge_e": 2.58}, "top_over_its_two_ends_eV": {"r²SCAN": [0.41, 0.41]}, "top_over_the_lowest_form_eV": {"r²SCAN": 2.08}}], "lowest_route_along_[-101]": {"hops_in_a_repeat": 3, "repeat_A": {"[-101]": 4.08, "[1-21]": 2.36}, "highest_hop": 1, "migration_barrier_eV": {"r²SCAN": 2.08, "PBEsol": 2.01, "RPBE": 1.92}}, "lowest_route_along_[1-21]": {"hops_in_a_repeat": 3, "repeat_A": {"[-101]": 4.08, "[1-21]": 2.36}, "highest_hop": 1, "migration_barrier_eV": {"r²SCAN": 2.08, "PBEsol": 2.01, "RPBE": 1.92}}}], "result": {"in the perfect crystal": {"carried_in_r²SCAN_by": "Si in place of Ir, with one Ir vacancy", "activation_energy_eV": {"r²SCAN": 3.21, "PBEsol": 3.61, "RPBE": 2.99}}, "along [-101]": {"carried_in_r²SCAN_by": "Si as an interstitial, or on a site beside an interstitial Ir atom", "activation_energy_eV": {"r²SCAN": 2.08, "PBEsol": 2.01, "RPBE": 1.92}}, "along [1-21]": {"carried_in_r²SCAN_by": "Si as an interstitial, or on a site beside an interstitial Ir atom", "activation_energy_eV": {"r²SCAN": 2.08, "PBEsol": 2.01, "RPBE": 1.92}}, "easiest_direction_less_the_perfect_crystal_eV": {"r²SCAN": -1.13, "PBEsol": -1.59, "RPBE": -1.07}, "with_the_segregation_energy_counted": {"about": "That difference plus the segregation energy is the change in the activation energy of the flux of Si, while it's dilute and in equilibrium with the perfect crystal. A strongly bound one soon fills its sites, and then gains less."}, "log10_rates": {"about": "The common logarithm of (kT/h) exp(−E/kT), per second, with that activation energy as E. The prefactor is assumed, and entropies and correlation are left out, so it may be off by a few powers of ten.", "at_100_C": {"easiest direction": {"r²SCAN": -15.2, "PBEsol": -14.3, "RPBE": -13.0, "spread": 2.2}, "perfect crystal": {"r²SCAN": -30.5, "PBEsol": -35.9, "RPBE": -27.5, "spread": 8.4}}, "at_400_C": {"easiest direction": {"r²SCAN": -2.4, "PBEsol": -1.9, "RPBE": -1.2, "spread": 1.2}, "perfect crystal": {"r²SCAN": -10.9, "PBEsol": -13.9, "RPBE": -9.2, "spread": 4.7}}}}, "structures": {"of": "Si as an interstitial, or on a site beside an interstitial Ir atom, at the interface, relaxed in r²SCAN", "cell_A": [[8.1561, 4.7089, 0.0], [-8.1561, 4.7089, 0.0], [0.0, 0.0, 22.6307]], "interface_at_z_A": 11.32, "symbols": "O O O Al O O O Al O O O Al O O O Al Ir Ir Ir Ir Ir Ir Ir Ir Ir Ir Ir Ir Al O O O Al Al O O O Al Al O O O Al Al Al O O O Al Al O O O Al Al O O O Al Al Al O O O Al Al O O O Al Al O O O Al Al Al O O O Al Al O O O Al Al O O O Al Al Ir Ir Ir Ir Ir Ir Ir Ir Ir Ir Ir Ir Ir Ir Ir Ir Ir Ir Ir Ir Ir Ir Ir Ir Ir Ir Ir Ir Ir Ir Ir Ir Ir Ir Ir Ir Ir Ir Ir Ir Ir Ir Ir Ir Ir Ir Ir Ir Ir Ir Ir Ir Ir Ir Ir Ir Ir Ir Ir Ir Si", "lowest_form_A": [[1.31, 0.86, 19.34], [2.68, 3.06, 19.34], [0.09, 3.15, 19.34], [-1.36, 2.36, 19.86], [-2.77, 3.21, 19.34], [-1.4, 5.41, 19.34], [-3.99, 5.5, 19.34], [-5.44, 4.71, 19.86], [5.38, 3.21, 19.34], [6.76, 5.41, 19.34], [4.17, 5.5, 19.34], [2.72, 4.71, 19.86], [1.31, 5.57, 19.34], [2.68, 7.77, 19.34], [0.09, 7.86, 19.34], [-1.36, 7.06, 19.86], [0.06, 3.17, 21.89], [2.72, 3.08, 21.89], [1.31, 0.82, 21.89], [-4.02, 5.52, 21.89], [-1.36, 5.43, 21.89], [-2.77, 3.17, 21.89], [4.14, 5.52, 21.89], [6.8, 5.43, 21.89], [5.38, 3.17, 21.89], [0.06, 7.88, 21.89], [2.72, 7.78, 21.89], [1.31, 5.53, 21.89], [-0.04, -0.04, 12.29], [1.34, 3.74, 13.03], [0.17, 1.64, 13.03], [2.58, 1.68, 13.03], [-1.38, 2.37, 13.82], [1.36, 2.36, 14.51], [-1.35, 0.91, 15.04], [-0.12, 3.09, 15.14], [-2.62, 3.1, 15.05], [-0.03, -0.03, 15.91], [-1.37, 2.36, 16.4], [0.0, 1.46, 17.23], [2.81, 1.63, 17.23], [1.26, 3.98, 17.23], [1.36, 2.36, 18.2], [0.0, 0.0, 18.46], [-4.08, 2.35, 12.33], [-2.68, 6.2, 12.94], [-4.06, 4.01, 12.9], [-1.4, 3.92, 12.93], [-5.44, 4.69, 13.82], [-2.72, 4.71, 14.04], [-5.45, 3.24, 15.05], [-4.19, 5.44, 15.04], [-6.69, 5.41, 15.14], [-4.08, 2.36, 15.87], [-5.44, 4.69, 16.4], [-4.06, 3.81, 17.22], [-1.27, 3.99, 17.24], [-2.81, 6.33, 17.22], [-2.72, 4.71, 18.2], [-4.08, 2.36, 18.45], [4.13, 2.34, 12.29], [5.5, 6.22, 12.9], [4.09, 3.96, 12.93], [6.71, 3.93, 12.94], [2.74, 4.72, 13.82], [5.44, 4.71, 14.05], [2.74, 3.27, 15.14], [4.0, 5.43, 15.05], [1.46, 5.43, 15.04], [4.12, 2.34, 15.91], [2.73, 4.72, 16.4], [4.1, 3.82, 17.24], [6.89, 3.98, 17.22], [5.34, 6.32, 17.22], [5.44, 4.71, 18.19], [4.08, 2.36, 18.46], [-0.02, 4.76, 12.29], [1.39, 8.61, 12.93], [0.05, 6.36, 12.94], [2.64, 6.26, 12.9], [-1.36, 7.06, 13.8], [1.36, 7.07, 14.04], [-1.38, 5.61, 15.06], [-0.09, 7.78, 15.06], [-2.61, 7.81, 15.06], [-0.01, 4.75, 15.91], [-1.36, 7.06, 16.37], [0.01, 6.17, 17.22], [2.81, 6.35, 17.22], [1.26, 8.67, 17.23], [1.36, 7.06, 18.2], [0.0, 4.71, 18.46], [1.36, 2.36, 1.45], [0.0, 0.0, 1.45], [-1.36, 2.35, 1.41], [-1.35, 3.92, 3.61], [-2.72, 1.57, 3.61], [0.0, 1.57, 3.61], [-0.0, 3.15, 5.82], [-1.36, 0.78, 5.83], [1.36, 0.78, 5.82], [1.36, 2.36, 7.96], [0.01, -0.01, 8.01], [-1.35, 2.36, 7.98], [2.76, 1.57, 10.15], [1.35, 3.96, 10.16], [-0.02, 1.54, 10.15], [-2.72, 4.71, 1.45], [-4.08, 2.36, 1.44], [-5.43, 4.71, 1.41], [-5.44, 6.28, 3.61], [-6.79, 3.93, 3.61], [-4.08, 3.92, 3.61], [-4.07, 5.5, 5.83], [-5.43, 3.13, 5.82], [-2.73, 3.14, 5.82], [-2.72, 4.7, 7.99], [-4.07, 2.36, 8.06], [-5.44, 4.71, 7.98], [-1.4, 3.92, 10.18], [-2.68, 6.26, 10.18], [-4.08, 3.95, 10.21], [5.44, 4.71, 1.45], [4.08, 2.35, 1.45], [2.72, 4.71, 1.41], [2.72, 6.28, 3.61], [1.36, 3.92, 3.61], [4.08, 3.92, 3.61], [4.09, 5.5, 5.82], [2.73, 3.14, 5.82], [5.45, 3.14, 5.82], [5.44, 4.72, 7.99], [4.09, 2.37, 8.01], [2.73, 4.7, 7.98], [6.77, 3.9, 10.18], [5.47, 6.27, 10.2], [4.1, 3.97, 10.18], [1.36, 7.06, 1.45], [0.0, 4.71, 1.45], [-1.36, 7.06, 1.41], [-1.36, 8.63, 3.61], [-2.72, 6.28, 3.61], [0.0, 6.28, 3.61], [0.0, 7.84, 5.82], [-1.36, 5.5, 5.82], [1.36, 5.5, 5.83], [1.37, 7.06, 7.99], [-0.01, 4.71, 8.01], [-1.36, 7.06, 7.99], [2.7, 6.26, 10.2], [1.39, 8.6, 10.18], [0.0, 6.31, 10.18], [1.36, 2.35, 11.95]], "top_of_the_easiest_route_A": [[1.31, 0.86, 19.34], [2.68, 3.06, 19.34], [0.09, 3.15, 19.34], [-1.36, 2.36, 19.86], [-2.77, 3.21, 19.34], [-1.4, 5.41, 19.34], [-3.99, 5.5, 19.34], [-5.44, 4.71, 19.86], [5.38, 3.21, 19.34], [6.76, 5.41, 19.34], [4.17, 5.5, 19.34], [2.72, 4.71, 19.86], [1.31, 5.57, 19.34], [2.68, 7.77, 19.34], [0.09, 7.86, 19.34], [-1.36, 7.06, 19.86], [0.06, 3.17, 21.89], [2.72, 3.08, 21.89], [1.31, 0.82, 21.89], [-4.02, 5.52, 21.89], [-1.36, 5.43, 21.89], [-2.77, 3.17, 21.89], [4.14, 5.52, 21.89], [6.8, 5.43, 21.89], [5.38, 3.17, 21.89], [0.06, 7.88, 21.89], [2.72, 7.78, 21.89], [1.31, 5.53, 21.89], [0.44, -1.93, 11.96], [1.39, 3.85, 12.98], [0.08, 1.6, 13.12], [2.56, 1.51, 12.93], [-1.38, 2.36, 13.81], [1.37, 2.4, 14.2], [-1.39, 0.88, 15.05], [-0.11, 3.08, 15.1], [-2.61, 3.1, 15.06], [-0.0, 0.04, 15.9], [-1.36, 2.37, 16.38], [0.0, 1.46, 17.22], [2.82, 1.65, 17.24], [1.26, 3.96, 17.24], [1.36, 2.36, 18.2], [0.0, 0.0, 18.46], [-4.1, 2.34, 12.34], [-2.68, 6.24, 12.9], [-4.04, 3.97, 12.96], [-1.41, 3.92, 12.93], [-5.37, 4.71, 13.9], [-2.69, 4.72, 14.04], [-5.43, 3.28, 15.14], [-4.14, 5.45, 15.06], [-6.66, 5.46, 15.13], [-4.05, 2.37, 15.93], [-5.44, 4.73, 16.44], [-4.06, 3.83, 17.24], [-1.27, 3.99, 17.23], [-2.81, 6.35, 17.21], [-2.72, 4.72, 18.2], [-4.08, 2.36, 18.47], [4.02, 2.34, 12.32], [5.48, 6.18, 12.92], [4.14, 3.98, 12.95], [7.1, 3.78, 12.48], [2.71, 4.72, 13.8], [5.36, 4.79, 14.13], [2.74, 3.26, 15.08], [3.96, 5.46, 15.08], [1.47, 5.41, 15.16], [4.11, 2.37, 15.89], [2.72, 4.7, 16.41], [4.1, 3.82, 17.22], [6.88, 3.99, 17.22], [5.34, 6.34, 17.22], [5.44, 4.71, 18.2], [4.08, 2.36, 18.46], [0.03, 4.68, 12.29], [1.35, 8.66, 13.03], [0.1, 6.28, 13.17], [2.59, 6.36, 13.04], [-1.4, 7.1, 13.82], [1.4, 7.02, 14.39], [-1.39, 5.64, 15.08], [-0.1, 7.82, 15.08], [-2.59, 7.86, 15.01], [-0.04, 4.7, 15.92], [-1.35, 7.08, 16.4], [0.01, 6.18, 17.23], [2.82, 6.35, 17.24], [1.26, 8.68, 17.24], [1.36, 7.07, 18.21], [0.0, 4.71, 18.46], [1.36, 2.34, 1.45], [-0.0, -0.01, 1.44], [-1.36, 2.35, 1.41], [-1.36, 3.91, 3.6], [-2.72, 1.56, 3.6], [-0.01, 1.56, 3.6], [-0.01, 3.11, 5.79], [-1.38, 0.77, 5.81], [1.36, 0.76, 5.8], [1.36, 2.33, 7.95], [-0.02, -0.02, 7.98], [-1.38, 2.34, 7.96], [2.72, 1.54, 10.15], [1.37, 3.88, 10.15], [-0.02, 1.56, 10.13], [-2.72, 4.7, 1.45], [-4.08, 2.35, 1.44], [-5.44, 4.7, 1.41], [-5.44, 6.26, 3.6], [-6.8, 3.91, 3.6], [-4.08, 3.91, 3.6], [-4.07, 5.49, 5.8], [-5.43, 3.12, 5.8], [-2.73, 3.13, 5.8], [-2.72, 4.69, 7.98], [-4.08, 2.33, 8.03], [-5.41, 4.69, 7.93], [-1.39, 3.87, 10.16], [-2.72, 6.23, 10.18], [-4.08, 3.91, 10.17], [5.43, 4.7, 1.45], [4.08, 2.35, 1.44], [2.72, 4.7, 1.41], [2.72, 6.27, 3.6], [1.36, 3.91, 3.6], [4.08, 3.91, 3.6], [4.08, 5.48, 5.81], [2.73, 3.12, 5.8], [5.42, 3.13, 5.82], [5.45, 4.68, 8.02], [4.08, 2.33, 8.03], [2.72, 4.69, 7.97], [6.74, 3.88, 10.23], [5.45, 6.24, 10.19], [4.05, 3.92, 10.19], [1.36, 7.05, 1.45], [-0.0, 4.7, 1.44], [-1.36, 7.06, 1.41], [-1.36, 8.62, 3.6], [-2.72, 6.27, 3.6], [-0.0, 6.26, 3.6], [-0.01, 7.83, 5.81], [-1.36, 5.48, 5.81], [1.36, 5.47, 5.8], [1.36, 7.04, 7.96], [0.0, 4.64, 7.95], [-1.37, 7.06, 7.99], [2.7, 6.24, 10.17], [1.37, 8.66, 10.09], [-0.02, 6.17, 10.07], [0.65, 0.52, 12.1]]}, "notes_on_the_results": {"doubts": ["For Si as an interstitial, or on a site beside an interstitial Ir atom, at the interface: the host can rebuild around it into a structure that is 0.11 eV lower in r²SCAN, at the relaxations' settings. That was set aside, so its forms here are only metastable, and a route through rebuilt ones might have a lower top."]}, "run_times": ["search for forms and paths on the learned potential PET-MAD, 19 runs (107 to 153 atoms): 2 to 817 s each on 8 vCPUs (AMD EPYC, Intel Xeon).", "search for forms and paths on the learned potential PET-MAD, 2 runs (151 to 153 atoms): 1,686 to 2,152 s each on 16 vCPUs (AMD EPYC, Intel Xeon).", "force constants on the learned potential PET-MAD, from which DFT's optimiser starts, 13 runs (151 to 153 atoms): 42 to 275 s each on 8 vCPUs (AMD EPYC, Intel Xeon).", "r²SCAN relaxations of forms, paths and saddles in the DFT code, 16 runs (151 to 153 atoms): 27 to 173 s each on one H100.", "r²SCAN single point, with a search for lower electronic states, in the DFT code, 15 runs (108 to 153 atoms): 43 to 63 s each on one H100.", "PBEsol stresses of the perfect crystal, for its lattice, in the DFT code (1 atoms): 5 s on 16 vCPUs (AMD EPYC).", "PBEsol single point, with a search for lower electronic states, in the DFT code, 9 runs (107 to 153 atoms): 23 to 31 s each on one H100.", "RPBE stresses of the perfect crystal, for its lattice, in the DFT code (1 atoms): 5 s on 16 vCPUs (AMD EPYC).", "RPBE single point, with a search for lower electronic states, in the DFT code, 9 runs (107 to 153 atoms): 24 to 32 s each on one H100.", "r²SCAN single point, with a search for lower electronic states, in the DFT code, 2 runs (108 to 152 atoms): 49 to 50 s each on one H200.", "PBEsol single point, with a search for lower electronic states, in the DFT code, 2 runs (108 to 152 atoms): 22 to 23 s each on one H200.", "RPBE single point, with a search for lower electronic states, in the DFT code, 2 runs (108 to 152 atoms): 22 to 24 s each on one H200.", "r²SCAN relaxations of forms, paths and saddles in the DFT code, 5 runs (107 to 108 atoms): 547 to 1,290 s each on 8 vCPUs (AMD EPYC, Intel Xeon).", "r²SCAN single point, with a search for lower electronic states, in the DFT code, 4 runs (107 atoms): 375 to 404 s each on 16 vCPUs (AMD EPYC)."]}